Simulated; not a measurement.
{"title": "A matched pair for the selective deposition of Mo: Mo(CO)₆, with IMe as the inhibitor, on TiN(100) and on SiO₂", "precursor": "Mo(CO)₆ [hexacarbonylmolybdenum]", "inhibitor": "IMe [1,3-dimethylimidazol-2-ylidene]", "co-reactant": "H₂ [hydrogen]", "series": ["Selective deposition: each precursor, after IMe [1,3-dimethylimidazol-2-ylidene], on two surfaces. The first is bare TiN(100), and the second is amorphous SiO₂ with 4.1 OH per nm²", "Selective deposition: Mo(CO)₆ [hexacarbonylmolybdenum], after each inhibitor, on two surfaces. The first is bare TiN(100), and the second is amorphous SiO₂ with 4.1 OH per nm²"], "method": "Plane-wave PAW DFT, on periodic slabs. Learned potentials quenched any glass and proposed the poses and paths, and r²SCAN+rVV10 refined the lowest, so it gives the structures, bond lengths and charges. The other functionals' energies are single points on those structures, with hybrids only where the slab has a gap. A lower pose or path may exist, and only a few sorts of first reaction were searched. On a layer those were up to three sorts at what is left of the surface, and one attack on the inhibitor.", "known_errors": "Such calculations failed our test of whether they predict a measured selectivity. A kinetic rule, which we fixed beforehand, turned their energies into a call of growth on one surface, on the other, or with no selectivity. It was right for 22 of 50 published cases (44%), where always saying “no selectivity” is right for 25. Of the 25 selective cases it got 6 and had 3 backwards, and it called 9 of the other 25 selective. Where all the functionals agreed it was right for 19 of 38. On 24 further cases it got 11, as does that same guess. This tests the slabs, the energies and that rule together, and says nothing of any one energy's accuracy. The simpler comparisons of rates that are given here weren't tested themselves, and neither they nor the methods' agreement should be read as a forecast of whether or where a film grows. Each surface is one small, ideal patch, which is taken to stay as it is. A rate is that of the most reactive site that was found, however scarce, so a face with few such sites can seem as reactive as one with many. Steps, grain boundaries, dirt, later reactions, the precursor's decomposition in the gas and the growth of nuclei are left out, so a ratio of first steps' rates isn't a film's selectivity. This method's transition states missed our check against measurements: r²SCAN+rVV10 put 18 of 19, mostly of small molecules on silicon and metals, lower against the gas than experiments do, and was off by 0.38 eV on average (76% of their mean size, or 3.7 decades in a rate at 250 °C), and rev-vdW-DF2 by 0.30 eV (59%). A second check judged r²SCAN+rVV10's mean errors by pass marks that we fixed beforehand. Its measurements are mostly of small molecules, and its desorptions mostly of weakly bound ones, near 200 K. The 55 free-energy barriers to desorption from metals were 22% off, mostly too high, which passes, but is no better than guessing one value for all (rev-vdW-DF2 was 30% off, mostly too low, and misses). Without Au and Ag r²SCAN+rVV10's error is 32%, which would miss. The 31 on bare oxides and graphite were 18% off, which passes (rev-vdW-DF2 was 29% off, and misses). The 20 prefactors of desorption were 1.5 decades off, mostly too high, which only just passes, but is no better than guessing one value for all. The 16 free-energy barriers to a first reaction on metals were 26% off, mostly too low, which misses (rev-vdW-DF2 was 26% off, mostly too low, and misses). The 14 free-energy barriers to a layer's decomposition on metals were 51% off, mostly too high, which misses, and is no better than guessing one value for all (rev-vdW-DF2 was 50% off, and misses). The worst was four times too high, in a perfect layer that left its fragments no free site, and 3 more layers gave no value. The 10 chances that a precursor reacts at a collision were 4.2 decades off, too high in 8, which misses, and is no better than guessing one value for all (rev-vdW-DF2 was 4.0 decades off, too high in 8, and misses). About half of those references are our estimates from the dose that saturates a face, whereas the calculation is for its best site. The 12 chances that H₂ or CH₄ reacts at a collision with a metal were 1.6 decades off, too high in 12, which passes (rev-vdW-DF2 was 1.0 decades off, too high in 10, and passes). The 43 full layers' densities were 27% off, which misses. On metals the outcome was right for 42 of 43 molecules that react on heating, and 18 of 27 that leave whole, which misses. Another 5 of its slowest cases hadn't ended. No rate was checked for a precursor of Mo, Ru or Hf, on a native oxide, or for any precursor on a layer. The SiO₂ slab isn't in its lowest form. The values here count from the slab as it was prepared, unless they say otherwise.", "definitions": "Energies are electronic ones, in eV, with no zero-point term. A binding energy, a top and a reaction energy count from the surface and the molecule apart, and are negative where they lie lower. A reaction's top is its highest saddle, or what stands in for one, and its products may lie higher still. Its barrier is that top above the whole molecule's bound state, as it's given. No barrier was searched between that state and the gas or a path's start, so the desorption barrier is taken as the binding's size. A reaction's values are those of the site where its path was followed, and its product may lie lower at another. A table of the fastest reaction's rates takes each method's own fastest at each temperature. But on a layer each reaction's way in from the gas was followed too, and gives the top where it's the harder step. A layer's loss counts from the intact layer, with any co-reactant apart. It's that of one of the better-held molecules, so a weaker one may go sooner, and the last ones later. A method that has no value for it is given r²SCAN+rVV10's in the fates. Those and the uptakes are a freshly dosed layer's, before any co-reactant. A star marks what is bound to the surface, and ·H a molecule or ligand that has taken up a hydrogen.", "rates": {"about": "Rates are by transition-state theory, from each named method's energies on r²SCAN+rVV10's structures, with a value for each temperature. The spread is the range of the methods' logarithms. rev-vdW-DF2 and optB88-vdW are close kin, so their agreement shows little. Gases are ideal, with their translation, rigid rotation, symmetry number and spin. Calculated vibrations are r²SCAN+rVV10's harmonic ones, of the whole molecule and of the surface's light atoms that it engages. A small imaginary one counts as real, and any under 50 cm⁻¹ is raised to that. Estimated vibrations come from a rule of ours, which turns a gas's rigid motions into soft vibrations and is fitted to calculated ones, so their prefactors are only typical ones. On 919 calculated states, most of them outside that fit, it misses the free energy's thermal part by 12% on average (about 13-fold in a rate at 280 °C), and by far more with bulky ligands, so it's shifted to match a like calculated state where there is one. For a bulky precursor that is bonded or reacting on an insulator's layer, that shift instead comes from fits of ours to how tightly its structure is held, made on about 4,000 calculated states. With each face left out in turn, they miss those states' thermal part by 5% on average (about threefold in a rate at 250 °C). They're less sure in the most crowded states, and at a top that is no saddle. On a conductor's layer the same fits are used, and are less sure, since they were made on insulators. They're corrected there by half of their mean miss on the clean face, for that precursor or else for others. Every site is taken to cover 0.2 nm², to match the calculated one, to ignore its neighbours and to trap each molecule that strikes it while it's empty. Desorption follows from that by detailed balance. “At once” marks a constant over kT/h, about 10¹³ s⁻¹, where this theory fails and no spread is given. A reaction's rate is how fast an unreacted site is converted for good, if that were its only reaction. A product can fall back until its by-product leaves, or until a further step uses it up, which is assumed to take a second. Only the time that a site spends unreacted is counted, so a rate can exceed that step's. A layer's group that leaves as a molecule counts as lost only once it's in the gas. An H atom that splits off an arriving molecule on a metal is assumed not to return. The rate includes the wait for a molecule, so it can't exceed the collisions, and methods that all reach that limit may still differ on the barrier. Tunnelling, other conformers and a weakly bound molecule's free gliding are left out, so the spread isn't the whole error. These are single steps on an ideal face, and not rates of growth.", "celsius": [150, 250, 350], "pressures_Pa": {"precursor": 10, "inhibitor": 100, "co-reactant": 100}}, "surfaces": {"TiN(100)": {"is": "bare TiN(100)", "work_function_eV": {"r²SCAN+rVV10": 2.79}}, "SiO₂": {"is": "amorphous SiO₂ with 4.1 OH per nm²", "note": "This is one patch of 1.5 nm² of one glass, whose sites differ from each other and from other patches'. It has strained small rings, and hollows about 5 Å deep.", "slab's_band_edges_from_the_vacuum_eV": {"r²SCAN+rVV10": {"highest_filled": -8.15, "lowest_empty": -1.93}, "HSE06-D3(BJ)": {"highest_filled": -9.09, "lowest_empty": -1.75}}}}, "precursor_on_the_clean_surfaces": {"TiN(100)": {"whole_molecule": {"held_by": "2 bonds between its C and the face's Ti and 4 bonds between its O and the face's Ti", "shortest_distances_Å": {"its C to the face's Ti": 2.12, "its O to the face's Ti": 2.11}, "its_most_stretched_bond": "Mo–C, by 9%", "bader_charge_of_the_bound_molecule_e": -1.31, "binding_energy_eV": {"r²SCAN+rVV10": -1.66, "rev-vdW-DF2": -1.1, "optB88-vdW": -1.33, "spread": "0.56 eV (34%)"}, "vibrations": "calculated", "desorption": {"log10_prefactor_per_second_at_250_C": 19.5, "log10_rate_constant_per_second": {"r²SCAN+rVV10": [0.3, 4.0, 6.5], "rev-vdW-DF2": [7.0, 9.4, 11.0], "optB88-vdW": [7.2, 9.1]}}}, "fastest_reaction_by_r²SCAN+rVV10_at_250_C": {"equation": "Mo(CO)₆ → Mo(CO)₅* + CO* (one of its paths)", "doubts": ["Some of these results are doubtful; see the notes after them."], "sort": "scission of its Mo–CO bond", "lengths_at_its_top_Å": {"Mo–C, parting": 2.5}, "bader_charge_of_the_gas's_atoms_at_its_end_e": -1.59, "reaction_energy_eV": {"r²SCAN+rVV10": -2.49, "rev-vdW-DF2": -1.81, "optB88-vdW": -2.11, "spread": "0.68 eV (27%)"}, "vibrations": "calculated", "log10_prefactor_per_second_at_250_C": 13.7, "notes_on_the_results": {"doubts": ["Its saddle is DFT's version of a proposed path's top, and wasn't joined to the reactants and the product, so a higher one may lie on the way.", "Its reaction energy is that of a lower form of the product, to which no way was calculated."]}}, "other_reactions": [{"equation": "Mo(CO)₆ → MoC₆O₆*, with new covalent bonds", "no_result": "DFT followed it, but its top, its product or its rate was unsound, so its values are left out. As calculated it wasn't clearly faster than those that are given, though it might be."}, {"equation": "Mo(CO)₆ → Mo(CO)₅* + CO* (one of its paths)", "doubts": ["Some of these results are doubtful; see the notes after them."], "r²SCAN+rVV10": {"reaction_energy_eV": -2.49}, "notes_on_the_results": {"doubts": ["Its saddle is very loose, or another motion's.", "Its reaction energy is that of a lower form of the product, to which no way was calculated."]}}]}, "SiO₂": {"cell": "1.45 nm², 101 atoms before the gas, 1×1 k-points and 540 eV", "whole_molecule": {"held_by": "2 hydrogen bonds between its O and the face's H", "shortest_distances_Å": {"its O to the face's H": 1.9}, "bader_charge_of_the_bound_molecule_e": 0.0, "binding_energy_eV": {"r²SCAN+rVV10": -0.76, "rev-vdW-DF2": -0.64, "optB88-vdW": -0.95, "HSE06-D3(BJ)": -0.89, "ωB97M-V": -0.78, "spread": "0.31 eV (41%)"}, "vibrations": "calculated", "desorption": {"log10_prefactor_per_second_at_250_C": 17.6, "log10_rate_constant_per_second": {"r²SCAN+rVV10": [9.9, 11.4, 12.3], "rev-vdW-DF2": [11.3, 12.5, "at once"], "optB88-vdW": [7.5, 9.5, 10.8], "HSE06-D3(BJ)": [8.3, 10.1, 11.3], "ωB97M-V": [9.6, 11.1, 12.2], "spread": [3.8, 3.0, null]}}}, "fastest_reaction_by_r²SCAN+rVV10_at_250_C": {"equation": "Mo(CO)₆ → Mo(CO)₅* + CO", "sort": "loss of its CO to the gas", "lengths_at_its_top_Å": {"Mo–C, parting": 3.02, "Mo–O, forming": 2.88}, "reaction_energy_with_the_by_product_in_the_gas_eV": {"r²SCAN+rVV10": 0.25, "rev-vdW-DF2": 0.41, "optB88-vdW": 0.06, "HSE06-D3(BJ)": 0.16, "ωB97M-V": 0.05, "spread": "0.36 eV (144%)"}, "desorption_barrier_of_the_by_product_eV": {"r²SCAN+rVV10": 0.11, "rev-vdW-DF2": 0.09, "optB88-vdW": 0.14, "HSE06-D3(BJ)": 0.12, "ωB97M-V": 0.11, "spread": "0.05 eV (45%)"}, "vibrations": "calculated", "log10_prefactor_per_second_at_250_C": 13.3}}}, "inhibitor_on_the_clean_surfaces": {"TiN(100)": {"whole_molecule": {"held_by": "1 bond between its C and the face's Ti", "shortest_distances_Å": {"its C to the face's Ti": 2.3}, "bader_charge_of_the_bound_molecule_e": -0.02, "binding_energy_eV": {"r²SCAN+rVV10": -1.58, "rev-vdW-DF2": -1.41, "optB88-vdW": -1.52, "spread": "0.17 eV (11%)"}, "vibrations": "calculated", "desorption": {"log10_prefactor_per_second_at_250_C": 17.7, "log10_rate_constant_per_second": {"r²SCAN+rVV10": [0.2, 3.6, 5.8], "rev-vdW-DF2": [2.3, 5.3, 7.2], "optB88-vdW": [0.9, 4.1, 6.3], "spread": [2.1, 1.7, 1.4]}}}, "fastest_reaction_by_r²SCAN+rVV10_at_250_C": {"equation": "IMe → C₅H₇N₂* + H*, by C–H scission, on the face's metal atoms", "sort": "scission of one of its C–H bonds on the face's metal atoms", "lengths_at_its_top_Å": {"C–H, parting": 1.63}, "bader_charge_of_the_gas's_atoms_at_its_end_e": -1.05, "reaction_energy_eV": {"r²SCAN+rVV10": -1.42, "rev-vdW-DF2": -1.03, "optB88-vdW": -1.26, "spread": "0.39 eV (27%)"}, "vibrations": "calculated", "log10_prefactor_per_second_at_250_C": 12.6}, "other_reactions": [{"equation": "IMe → C₅H₈N₂*, with new covalent bonds", "r²SCAN+rVV10": {"reaction_energy_eV": -1.38}, "notes_on_the_results": {"doubts": ["At 250 °C its product mostly falls back."]}}, {"equation": "IMe → C₅H₇N₂* + H*, by C–H scission, with the H going to the face's N", "r²SCAN+rVV10": {"reaction_energy_eV": -0.83}, "notes_on_the_results": {"doubts": ["At 250 °C its product mostly falls back."]}}]}, "SiO₂": {"cell": "1.45 nm², 101 atoms before the gas, 1×1 k-points and 540 eV", "whole_molecule": "No adsorbed state in which it stays whole is given.", "fastest_reaction_by_r²SCAN+rVV10_at_250_C": {"equation": "O–H* + IMe → O* and (IMe·H)*", "doubts": ["Some of these results are doubtful; see the notes after them."], "sort": "protonation of its carbene by the face's O–H", "bader_charge_of_the_gas's_atoms_at_its_end_e": 0.66, "reaction_energy_eV": {"r²SCAN+rVV10": -2.14, "rev-vdW-DF2": -2.17, "optB88-vdW": -2.38, "HSE06-D3(BJ)": -2.19, "ωB97M-V": -2.01, "spread": "0.37 eV (17%)"}, "vibrations": "calculated", "notes_on_the_results": {"doubts": ["No barrier was found on the path to its product, so its rate is an upper limit."]}}, "notes_on_the_results": {"doubts": ["No bound state of the whole molecule was found, as the poses that DFT relaxed reacted."]}}}, "inhibitor_layers": {"TiN(100)": {"form": "a layer of C₅H₇N₂ from IMe, held by C–Ti bonds (IMe → C₅H₇N₂* + ½ H₂)", "molecules_in_the_cell": 6, "molecules_per_nm2": 3.4, "height_Å": 5.4, "bonds_to_the_face": {"C–Ti": {"for_each_molecule": 2.0, "mean_Å": 2.24}}, "share_of_the_face_hidden_from_above": 0.92, "widest_opening_from_above_Å": 2.7, "widest_opening_with_one_missing_Å": 3.2, "energy_of_adding_the_first_eV": {"r²SCAN+rVV10": -1.47, "rev-vdW-DF2": -1.22, "optB88-vdW": -1.38, "spread": "0.25 eV (17%)"}, "loss_by_H₂": {"equation": "C₅H₇N₂* + H₂ → IMe + H*", "doubts": ["Some of these results are doubtful; see the notes after them."], "note": "In r²SCAN+rVV10 its top is crossed far faster than this, and the rate is set by the escape of what leaves.", "reaction_energy_with_the_by_product_adsorbed_eV": {"r²SCAN+rVV10": 0.13, "rev-vdW-DF2": 0.18, "optB88-vdW": 0.18, "spread": "0.05 eV (38%)"}, "reaction_energy_with_the_by_product_in_the_gas_eV": {"r²SCAN+rVV10": 1.91, "rev-vdW-DF2": 1.74, "optB88-vdW": 1.98, "spread": "0.24 eV (13%)"}, "vibrations": "calculated", "log10_rate_per_molecule_per_second": {"r²SCAN+rVV10": [-13.3, -8.8, -5.8], "rev-vdW-DF2": [-11.1, -4.5], "optB88-vdW": [-14.0, -9.4, -6.3]}, "notes_on_the_results": {"doubts": ["A stretch of its way has no located saddle, and a higher one may lie there."]}}}, "SiO₂": {"form": "a layer of C₅H₉N₂ from IMe, in place of some of the face's H (IMe + H* → C₅H₉N₂*)", "doubts": ["Some of these results are doubtful; see the notes after them."], "molecules_in_the_cell": 1, "molecules_per_nm2": 0.7, "height_Å": 2.6, "share_of_the_face_hidden_from_above": 0.25, "widest_opening_from_above_Å": 9.8, "face's_protons_left_in_the_cell": {"O–H": 5}, "energy_of_adding_the_first_eV": {"r²SCAN+rVV10": -2.24, "rev-vdW-DF2": -2.24, "optB88-vdW": -2.5, "HSE06-D3(BJ)": -2.26, "ωB97M-V": -2.17, "spread": "0.33 eV (15%)"}, "notes_on_the_results": {"doubts": ["The layer that we call full hides 25% of the face, not counting the face's own groups, and has an opening 9.8 Å wide. One more molecule can be added, and only our criterion on its energy stops the layer there."]}}}, "precursor_on_a_full_layer": {"TiN(100)": {"note": "These take the layer as given, though r²SCAN+rVV10 doesn't show it to stay at 150 °C.", "cell": "1.78 nm², with 244 atoms in the slab and its layer, 2×2 k-points and a cutoff of 540 eV", "doubts": ["Some of these results are doubtful; see the notes after them."], "not_searched": ["The clean face's reaction Mo(CO)₆ → MoC₆O₆*, with new covalent bonds wasn't searched here."], "whole_molecule": {"held_by": "the charge that it has traded with the surface, with no bond or hydrogen bond, going by distances", "shortest_distances_Å": {"its O to an inhibitor's H": 2.52}, "height_of_its_Mo_above_the_undisturbed_layer's_highest_heavy_atom_Å": 2.0, "bader_charge_of_the_bound_molecule_e": -0.43, "binding_energy_eV": {"r²SCAN+rVV10": -0.85, "rev-vdW-DF2": -0.72, "optB88-vdW": -1.01, "spread": "0.29 eV (34%)"}, "vibrations": "estimated", "desorption": {"log10_prefactor_per_second_at_250_C": 16.4, "log10_rate_constant_per_second": {"r²SCAN+rVV10": [7.7, 9.4, 10.5], "rev-vdW-DF2": [9.2, 10.6, 11.5], "optB88-vdW": [5.7, 7.8, 9.1], "spread": [3.5, 2.8, 2.4]}}}, "fastest_reaction_by_r²SCAN+rVV10_at_250_C": {"equation": "Mo(CO)₆ → Mo(CO)₅* + CO*", "doubts": ["Some of these results are doubtful; see the notes after them."], "sort": "scission of its Mo–CO bond", "lengths_at_its_top_Å": {"Mo–C, parting": 3.07}, "reaction_energy_eV": {"r²SCAN+rVV10": -0.8, "rev-vdW-DF2": -0.54, "optB88-vdW": -0.89, "spread": "0.35 eV (44%)"}, "vibrations": "estimated", "log10_prefactor_per_second_at_250_C": 11.7, "notes_on_the_results": {"doubts": ["By r²SCAN+rVV10 at 250 °C its product mostly falls back, so its rate rests on the assumed further step, and would be higher if that is quicker.", "Its saddle wasn't followed down to the reactants and the products.", "Its product has a MoC₅O₅ with no bond to the face or the layer. Whether that would stay wasn't calculated.", "The single point of the reaction's top lies 0.05 eV below the run that made its structure, so the two are probably in different electronic states."]}}, "notes_on_the_results": {"doubts": ["The bound precursor is partly or wholly an ion, with no bond to the face or the layer. Such ions repel, so this binding holds only for about one to a cell, and doesn't show that they would fill the sites. No hybrid checked that transfer of charge, which semilocal functionals tend to overstate."]}}, "SiO₂": {"note": "These take the layer as given, though r²SCAN+rVV10 doesn't show it to stay at 350 °C.", "cell": "1.45 nm², with 116 atoms in the slab and its layer, 1×1 k-points and a cutoff of 540 eV", "not_searched": ["The products of an attack at a lone pair of the inhibitor's N didn't keep their bonds as DFT relaxed them."], "whole_molecule": {"held_by": "hydrogen bonding of its O to the face's H", "shortest_distances_Å": {"its O to the face's H": 2.04}, "height_of_its_Mo_above_the_undisturbed_layer's_highest_heavy_atom_Å": 2.0, "bader_charge_of_the_bound_molecule_e": -0.01, "binding_energy_eV": {"r²SCAN+rVV10": -0.66, "rev-vdW-DF2": -0.52, "optB88-vdW": -0.74, "HSE06-D3(BJ)": -0.66, "ωB97M-V": -0.64, "spread": "0.22 eV (33%)"}, "vibrations": "estimated", "desorption": {"log10_prefactor_per_second_at_250_C": 16.4, "log10_rate_constant_per_second": {"r²SCAN+rVV10": [9.9, 11.2, 12.0], "rev-vdW-DF2": [11.5, 12.5, 13.1], "optB88-vdW": [9.0, 10.4, 11.4], "HSE06-D3(BJ)": [9.8, 11.1, 12.0], "ωB97M-V": [10.1, 11.3, 12.1], "spread": [2.5, 2.1, 1.7]}}}, "fastest_reaction_by_r²SCAN+rVV10_at_250_C": {"equation": "Mo(CO)₆ → Mo(CO)₅* + CO", "doubts": ["Some of these results are doubtful; see the notes after them."], "sort": "loss of its CO to the gas", "lengths_at_its_top_Å": {"Mo–C, parting": 2.64, "Mo–O, forming": 2.64}, "reaction_energy_with_the_by_product_in_the_gas_eV": {"r²SCAN+rVV10": -0.04, "rev-vdW-DF2": 0.07, "optB88-vdW": -0.17, "HSE06-D3(BJ)": -0.1, "ωB97M-V": -0.12, "spread": "0.24 eV"}, "desorption_barrier_of_the_by_product_eV": {"r²SCAN+rVV10": 0.2, "rev-vdW-DF2": 0.2, "optB88-vdW": 0.28, "HSE06-D3(BJ)": 0.23, "ωB97M-V": 0.21, "spread": "0.08 eV (40%)"}, "vibrations": "calculated and estimated", "log10_prefactor_per_second_at_250_C": 12.4, "notes_on_the_results": {"doubts": ["Its saddle wasn't followed down to the reactants and the products."]}}}}, "precursor_on_a_layer_with_one_molecule_missing": {"TiN(100)": {"note": "These take the layer as given, though r²SCAN+rVV10 doesn't show it to stay at 150 °C.", "cell": "1.78 nm², with 230 atoms in the slab and its layer, 2×2 k-points and a cutoff of 540 eV", "not_searched": ["The clean face's reaction Mo(CO)₆ → MoC₆O₆*, with new covalent bonds wasn't searched here.", "The products of an attack at a lone pair of the inhibitor's N didn't keep their bonds as DFT relaxed them."], "whole_molecule": {"held_by": "bonding of its O to the face's Ti", "shortest_distances_Å": {"its O to the face's Ti": 2.49}, "height_of_its_Mo_above_the_undisturbed_layer's_highest_heavy_atom_Å": 0.4, "bader_charge_of_the_bound_molecule_e": -0.62, "binding_energy_eV": {"r²SCAN+rVV10": -1.08, "rev-vdW-DF2": -0.74, "optB88-vdW": -1.09, "spread": "0.35 eV (32%)"}, "vibrations": "estimated", "desorption": {"log10_prefactor_per_second_at_250_C": 18.0, "log10_rate_constant_per_second": {"r²SCAN+rVV10": [6.1, 8.4, 9.9], "rev-vdW-DF2": [10.1, 11.6, 12.6], "optB88-vdW": [6.0, 8.3, 9.8], "spread": [4.1, 3.3, 2.8]}}}}, "SiO₂": "The cell holds one molecule, so this is the clean surface."}, "comparison": {"about": "These are calculated steps on ideal slabs, and no forecast of whether or where a film grows, even where the methods agree. A rule that we built on such steps called 22 of 50 published cases of selective deposition rightly (44%), where always saying “no selectivity” gets 25. What follows comes from the same states as the rates above. The precursor's uptake is how often an empty site gains it for at least a second. Where the bound molecule stays that long, every collision is assumed to count, less any that a calculated saddle before that state turns back. Otherwise it's the collisions times the chance of its likeliest reaction that leaves its central atom there. It has a range where a product can fall back or carry that atom off, or where the whole molecule, if it ignored its neighbours, would fill most sites but leaves within a second, as the further step that uses that state up takes a second or no time. Where r²SCAN+rVV10 has a by-product leave within that second, its calculated exit is the further step, and gives no range. By our own criterion the inhibitor stays where a lone molecule takes the layer's form within 100 s at 100 Pa, and then can't return to the gas within a second. A form that loses an H to a metal, or an acidic one to a bare metallic nitride's N or a metal's adsorbed O (whose hop to the metal is assumed), stays instead unless it's over 0.2 eV uphill in free energy, with that H adsorbed or gone as H₂ at 0.1 Pa, and always where we lack the H's energy. The layer is then taken to be complete, unless heat removes one of its molecules, or takes one over the top of a scission on a metal (other than a β hydrogen's), within a second, which may only thin it, and the precursor then has no rate. Nor has it where a form that wouldn't last crosses such a top, or loses one of two fragments other than H, sooner than it returns to the gas. Otherwise, where no form stays the surface is taken to be clean, though a few molecules may still break there, and where only another form does, whose layer wasn't calculated, the precursor has no rate. A layer is full by our own cut-off on what a further molecule gains, and a missing molecule's site is as it was before the inhibitor came. Further bonds, cross-links and reactions of a molecule's leftover ligands are left out, and only a few sorts of loss were searched. A form that has given off a by-product is assumed not to return, though on a hydroxylated oxide it might, by taking a neighbouring OH's proton.", "the_inhibitor's_fate": {"TiN(100)": {"note": "These leave out its decomposition, which has no calculated rate.", "r²SCAN+rVV10": ["reacts too slowly to stay", "stays unless it decomposes", "stays unless it decomposes"], "rev-vdW-DF2": ["reacts too slowly to stay", "stays unless it decomposes", "stays unless it decomposes"], "optB88-vdW": ["reacts too slowly to stay", "stays unless it decomposes", "stays unless it decomposes"]}, "SiO₂": {"note": "These leave out its decomposition, which has no calculated rate.", "r²SCAN+rVV10": ["stays", "stays", "doesn't stay"], "rev-vdW-DF2": ["stays", "stays", "doesn't stay"], "optB88-vdW": ["stays", "stays", "stays"], "HSE06-D3(BJ)": ["stays", "stays", "doesn't stay"], "ωB97M-V": ["stays", "stays", "doesn't stay"]}}, "log10_of_the_precursor's_uptake_on_TiN(100)_over_that_on_SiO₂": {"without the inhibitor": {"r²SCAN+rVV10": [9.9, 8.8, 7.8], "rev-vdW-DF2": [11.5, "7.5 to 9.5", "3.9 to 7.8"], "optB88-vdW": [6.4, "3.2 to 6.1"]}}, "at_250_C": {"the inhibitor": "By r²SCAN+rVV10, on TiN(100) the inhibitor stays unless it decomposes, and on SiO₂ it stays. On TiN(100) no rate is given for the layer's loss by heat. On SiO₂ one more molecule would still lower the free energy, by about 0.2 eV, so a real layer may be denser, and may block better. On SiO₂ the layer that we call full hides only 25% of the face, not counting any groups of the face's own. On SiO₂ no rate is given for the layer's loss by heat or H₂.", "without the inhibitor": "By r²SCAN+rVV10, on TiN(100) the precursor is taken up by reacting (Mo(CO)₆ → Mo(CO)₅* + CO* (one of its paths)), at about 10^4 s⁻¹. On TiN(100) part of that reaction's way has no calculated top, so the rate may be too high. On SiO₂ the precursor is taken up by reacting (Mo(CO)₆ → Mo(CO)₅* + CO), at about 10^-5 s⁻¹. Its calculated uptake is at least tenfold faster on TiN(100) by all 3 methods."}}, "run_times": {"about": "Measured hours of all the calculations that this pair draws on, most of which other records share. A card is a GPU.", "programs": ["dft", "dft", "PET-MAD-S 1.6.0", "dft-python", "simple-dftd3 1.7"], "r²SCAN+rVV10": {"core_hours": 2257.79}, "rev-vdW-DF2": {"core_hours": 159.96}, "optB88-vdW": {"core_hours": 271.3}, "HSE06-D3(BJ)": {"core_hours": 19.7, "card_hours": 0.04}, "ωB97M-V": {"core_hours": 27.57, "card_hours": 0.1}, "searches, and other runs": {"core_hours": 569.63, "card_hours": 0.22}}}